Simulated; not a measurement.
{"material": "amorphous SiO₂/largely crystalline HfO₂ with an oxide layer of 50% La and 50% Ta", "family": "dipole layers between amorphous silica and largely crystalline hafnia", "design": {"dopant": "La", "codopant": "Ta", "share": 50}, "added_cations_1e14_per_cm2": {"La": 3.63, "Ta": 3.63}, "method": "Learned potentials made this structure. NEP89 quenched the two films, and PET-MAD relaxed them, and then, with every mass set to 25 u, melted the middle of the stack at 5000 K, held it at 3200 K for 4.5 ps, cooled it to 1400 K in 9 ps and then to 100 K, and relaxed it. r²SCAN at 500 eV (PAW, Γ point, dipole correction) then relaxed it for up to 12 steps, towards 0.12 eV/Å. Atoms tagged 0 stayed where the potentials put them, and those tagged 2 moved as one body. The undoped stacks' and crystalline oxides' values were calculated beforehand in the DFT code, with the same PAW files. A threshold shift is the vacuum step of a blank, which is the same stack with a layer of HfO₂, less this stack's.", "check_against_measurements": "This method missed its check: for six elements, differences between mean shifts were 0.32 V off, where 0.25 was allowed and predicting no change gives 0.44. That supports a large change's direction, and not its size. The other quantities are unchecked.", "limits": "There is no silicon channel, gate metal or fixed charge, and the layer was put at the interface by hand. The potentials have no explicit long-range electrostatics. PET-MAD's energies favour large dipoles more than r²SCAN's do, so it probably exaggerates differences between layers. The slab's free faces can set its gap. The melt's height is fixed by an assumed volume for each oxide, which the added thickness mostly repeats.", "note": "This is one small glass. Its step scatters from glass to glass by 0.6 to 1.2 V, depending on the layer, so only the mean of many is a prediction. A state's shares are as the DFT code divides it among the atoms, and another division would give other shares.", "zero_of_the_shifts": "The blank only adds HfO₂ to HfO₂, which should shift nothing, yet its vacuum step lies 0.26 ± 0.05 V from that of the stack with no layer, for an unknown cause. So the zero of these shifts is unsure by about that much, and those from the blank were mostly more negative than the measured ones.", "threshold_shift_of_all_cells_V": {"mean": -0.384, "standard_error": 0.066, "cells": 128, "mean_from_the_stack_with_no_layer": -0.119}, "r2SCAN": {"vacuum_step_hafnia_less_silica_eV": -0.797, "slab_gap_eV": 4.037, "highest_filled_state_shares": {"Si": 0.0, "O": 0.94, "Hf": 0.01, "Ta": 0.01, "La": 0.03}, "lowest_empty_state_shares": {"Si": 0.0, "O": 0.36, "Hf": 0.09, "Ta": 0.51, "La": 0.04}, "threshold_shift_V": -1.295, "largest_force_left_eV_per_angstrom": 1.147, "dopants": {"La": {"effective_coordination_number": 6.2, "oxygen_bond_angstrom": 2.482, "share_of_its_oxygens_on_Si": 0.24, "share_of_its_oxygens_on_Hf": 0.48}, "Ta": {"effective_coordination_number": 5.03, "oxygen_bond_angstrom": 1.949, "share_of_its_oxygens_on_Si": 0.1, "share_of_its_oxygens_on_Hf": 0.62}}, "Si_O_Si_bridges": 46, "oxygens_on_one_Si": 4, "O_O_bonds": 0}, "structure_from_the_learned_potentials": {"cell_angstrom": [10.5, 10.5, 30.0], "elements": "Si O Si Si Si O O O O Si O O Si O O O O O Si O O Si O O Si Si O Si O Si O O O O Si O O Si O Si O O O Si Si O Si Si Si O Si O O O Si O O O O O O O O Si O O O O O Si O O O Hf Hf Hf Hf Hf Hf O Hf O Hf O O O O O Hf Hf O O O O Hf O O O Hf O O O O O Hf O O O O Hf Hf Hf Hf O O O O O O O O Hf O Hf O O O Hf O O O O Hf O O O O Hf O Hf O O Hf O O Ta O O La O O Ta La O O O La O Ta O Ta O O O La O O O", "tags": "111101100011101111100011001001100010010001111001001111000110010000110111121221211111212122211222211112121211212212112211112112211122112222221222111111111111111111111111", "positions_angstrom": [[5.856, 9.08, 11.001], [7.048, 10.081, 11.409], [4.881, 7.54, 13.543], [2.282, 7.266, 9.687], [8.864, 7.868, 6.555], [0.224, 1.841, 12.218], [1.414, 6.034, 10.311], [5.533, 2.681, 6.893], [7.373, 4.471, 6.253], [2.384, 2.802, 9.108], [1.408, 9.796, 12.889], [9.206, 3.569, 10.442], [4.548, 4.889, 12.038], [10.433, 10.126, 8.784], [4.626, 9.96, 10.469], [8.836, 0.843, 10.109], [8.887, 8.536, 10.443], [3.309, 1.73, 9.905], [7.922, 7.514, 9.599], [9.747, 3.645, 5.604], [7.304, 3.575, 8.697], [9.928, 2.061, 5.984], [5.083, 5.999, 13.085], [1.452, 9.507, 16.303], [4.35, 5.27, 9.013], [6.373, 3.944, 7.403], [2.498, 8.282, 10.966], [0.784, 9.171, 7.771], [3.167, 4.187, 8.893], [1.45, 5.607, 11.883], [0.386, 4.43, 12.183], [6.188, 0.344, 5.874], [8.029, 0.079, 7.719], [1.421, 7.861, 8.457], [0.06, 3.138, 11.231], [2.064, 2.247, 7.645], [4.922, 0.519, 8.226], [6.145, 2.217, 12.202], [10.311, 8.581, 6.634], [8.949, 4.845, 6.385], [3.718, 6.763, 9.092], [0.329, 4.342, 15.385], [5.458, 8.405, 12.364], [8.554, 4.48, 9.281], [4.704, 0.93, 9.799], [1.906, 10.106, 7.088], [2.13, 1.106, 6.512], [8.609, 10.03, 11.078], [5.07, 1.144, 6.726], [5.334, 5.141, 7.744], [2.045, 8.338, 12.539], [5.494, 7.8, 14.983], [5.801, 1.804, 10.641], [8.14, 5.933, 9.92], [7.746, 10.481, 6.114], [3.649, 1.097, 5.928], [9.071, 6.394, 5.88], [5.032, 5.07, 10.49], [5.138, 3.492, 12.544], [9.815, 1.931, 7.613], [0.899, 1.515, 5.513], [5.454, 1.173, 13.312], [9.45, 4.824, 7.942], [9.256, 0.728, 8.552], [8.181, 7.773, 8.04], [7.981, 8.925, 5.674], [2.926, 4.991, 12.17], [7.625, 2.51, 12.713], [8.751, 1.072, 5.396], [0.199, 0.414, 13.072], [6.399, 7.963, 9.954], [1.099, 2.991, 10.02], [10.469, 8.454, 18.989], [6.995, 9.071, 24.174], [1.635, 7.33, 19.366], [8.745, 6.487, 23.076], [5.243, 1.235, 23.073], [3.516, 4.761, 20.492], [5.243, 6.484, 23.077], [8.648, 6.985, 17.262], [6.915, 4.783, 20.474], [8.78, 0.948, 20.639], [8.568, 2.394, 18.731], [6.696, 6.142, 18.963], [1.742, 10.366, 24.544], [5.249, 3.631, 20.841], [10.498, 5.078, 22.596], [1.749, 6.172, 20.963], [10.494, 9.074, 24.175], [1.743, 6.485, 23.08], [10.49, 10.327, 22.591], [1.708, 0.905, 20.888], [10.459, 2.893, 19.324], [3.492, 10.322, 22.589], [10.494, 3.821, 24.177], [6.995, 2.348, 22.785], [1.741, 2.672, 24.601], [1.816, 3.675, 20.644], [8.732, 7.407, 19.298], [9.074, 1.694, 16.86], [3.342, 2.843, 14.975], [8.745, 7.922, 24.602], [5.282, 7.642, 17.412], [5.243, 10.364, 24.546], [7.092, 10.143, 20.446], [10.495, 7.604, 22.785], [5.164, 0.599, 16.133], [6.876, 0.858, 18.774], [8.742, 10.364, 24.55], [3.388, 10.024, 20.461], [8.745, 1.236, 23.075], [3.494, 9.071, 24.174], [10.495, 10.068, 20.377], [1.744, 7.925, 24.604], [5.325, 0.937, 20.96], [5.186, 8.931, 20.594], [6.996, 10.321, 22.59], [3.493, 7.597, 22.788], [3.647, 3.413, 18.906], [8.642, 6.176, 20.921], [1.14, 6.972, 12.744], [5.215, 2.173, 19.355], [10.493, 2.355, 22.782], [1.873, 2.2, 19.122], [1.72, 2.707, 17.212], [6.995, 7.598, 22.786], [8.741, 5.113, 24.547], [2.226, 4.182, 16.075], [3.854, 5.439, 16.094], [7.02, 8.659, 18.961], [5.244, 2.672, 24.599], [3.49, 5.07, 22.594], [10.407, 4.55, 20.524], [3.574, 0.877, 19.002], [6.991, 5.072, 22.591], [3.493, 2.348, 22.786], [5.242, 5.113, 24.549], [3.492, 3.82, 24.177], [8.745, 2.672, 24.603], [1.741, 1.237, 23.071], [5.203, 6.245, 20.948], [5.244, 7.923, 24.6], [6.994, 3.819, 24.175], [1.744, 5.114, 24.556], [3.27, 8.028, 13.617], [0.01, 0.134, 16.596], [1.692, 8.869, 20.749], [8.981, 4.193, 17.662], [3.127, 7.694, 16.278], [6.332, 3.188, 15.484], [8.419, 5.272, 15.365], [9.812, 5.541, 16.741], [6.295, 5.478, 16.542], [8.549, 3.661, 20.565], [6.718, 3.442, 18.723], [3.337, 8.563, 18.878], [6.783, 9.468, 16.725], [9.093, 9.524, 16.504], [4.998, 2.003, 14.964], [3.547, 6.185, 19.029], [5.122, 7.474, 19.321], [8.762, 8.94, 20.733], [9.421, 10.141, 12.453], [10.44, 5.922, 19.038], [8.815, 3.016, 14.756], [1.3, 6.169, 16.884], [0.431, 0.488, 18.528], [10.482, 0.848, 14.622]]}, "structure_after_r2SCAN": {"cell_angstrom": [10.5, 10.5, 30.0], "elements": "Si O Si Si Si O O O O Si O O Si O O O O O Si O O Si O O Si Si O Si O Si O O O O Si O O Si O Si O O O Si Si O Si Si Si O Si O O O Si O O O O O O O O Si O O O O O Si O O O Hf Hf Hf Hf Hf Hf O Hf O Hf O O O O O Hf Hf O O O O Hf O O O Hf O O O O O Hf O O O O Hf Hf Hf Hf O O O O O O O O Hf O Hf O O O Hf O O O O Hf O O O O Hf O Hf O O Hf O O Ta O O La O O Ta La O O O La O Ta O Ta O O O La O O O", "tags": "111101100011101111100011001001100010010001111001001111000110010000110111121221211111212122211222211112121211212212112211112112211122112222221222111111111111111111111111", "positions_angstrom": [[5.775, 8.981, 10.924], [6.949, 9.976, 11.402], [4.823, 7.447, 13.495], [2.271, 7.257, 9.676], [8.864, 7.868, 6.555], [0.194, 1.801, 12.129], [1.345, 6.062, 10.287], [5.533, 2.681, 6.893], [7.373, 4.471, 6.253], [2.384, 2.802, 9.108], [1.361, 9.814, 12.856], [9.188, 3.554, 10.434], [4.464, 4.822, 12.015], [10.433, 10.126, 8.784], [4.547, 9.893, 10.439], [8.747, 0.81, 10.081], [8.823, 8.491, 10.41], [3.237, 1.672, 9.901], [7.872, 7.479, 9.57], [9.747, 3.645, 5.604], [7.304, 3.575, 8.697], [9.928, 2.061, 5.984], [4.927, 5.827, 13.221], [0.991, 9.239, 15.937], [4.35, 5.27, 9.013], [6.373, 3.944, 7.403], [2.467, 8.284, 10.942], [0.784, 9.171, 7.771], [3.167, 4.187, 8.893], [1.391, 5.618, 11.852], [0.35, 4.436, 12.175], [6.188, 0.344, 5.874], [8.029, 0.079, 7.719], [1.421, 7.861, 8.457], [0.05, 3.142, 11.218], [2.064, 2.247, 7.645], [4.922, 0.519, 8.226], [5.915, 2.059, 12.122], [10.311, 8.581, 6.634], [8.949, 4.845, 6.385], [3.718, 6.763, 9.092], [-0.112, 3.944, 15.798], [5.368, 8.101, 12.168], [8.548, 4.473, 9.278], [4.625, 0.863, 9.776], [1.906, 10.106, 7.088], [2.13, 1.106, 6.512], [8.506, 9.978, 11.018], [5.07, 1.144, 6.726], [5.334, 5.141, 7.744], [2.02, 8.366, 12.505], [5.603, 7.625, 14.847], [5.748, 1.757, 10.52], [8.095, 5.909, 9.91], [7.746, 10.481, 6.114], [3.649, 1.097, 5.928], [9.071, 6.394, 5.88], [5.027, 5.082, 10.502], [4.932, 3.362, 12.455], [9.815, 1.931, 7.613], [0.899, 1.515, 5.513], [5.033, 0.94, 12.998], [9.45, 4.824, 7.942], [9.256, 0.728, 8.552], [8.181, 7.773, 8.04], [7.981, 8.925, 5.674], [2.856, 4.979, 12.064], [7.368, 2.231, 12.713], [8.751, 1.072, 5.396], [0.087, 0.387, 12.982], [6.34, 7.946, 9.814], [1.091, 3.042, 9.999], [9.245, 7.787, 18.773], [5.835, 8.375, 23.821], [0.47, 6.716, 18.93], [7.585, 5.791, 22.722], [4.083, 0.54, 22.719], [2.322, 4.148, 20.13], [4.083, 5.789, 22.723], [7.565, 6.505, 17.007], [5.749, 4.135, 20.113], [7.682, 0.288, 20.251], [7.389, 1.83, 18.378], [5.652, 5.589, 18.66], [0.582, 9.67, 24.19], [3.986, 2.96, 20.377], [9.338, 4.383, 22.242], [0.577, 5.47, 20.559], [9.334, 8.378, 23.821], [0.583, 5.79, 22.726], [9.331, 9.632, 22.237], [0.567, 0.242, 20.572], [9.322, 2.288, 18.89], [2.332, 9.627, 22.235], [9.334, 3.126, 23.823], [5.835, 1.653, 22.431], [0.582, 1.976, 24.247], [0.718, 2.957, 20.27], [7.516, 6.799, 19.084], [7.896, 0.88, 16.651], [2.737, 2.148, 14.959], [7.585, 7.227, 24.248], [4.236, 7.001, 17.04], [4.083, 9.668, 24.192], [5.964, 9.517, 20.107], [9.335, 6.908, 22.431], [4.838, 0.21, 15.807], [5.757, 0.326, 18.498], [7.582, 9.669, 24.196], [2.264, 9.341, 20.103], [7.585, 0.54, 22.721], [2.334, 8.376, 23.82], [9.353, 9.358, 20.11], [0.584, 7.23, 24.25], [4.181, 0.284, 20.589], [4.084, 8.262, 20.163], [5.836, 9.626, 22.236], [2.333, 6.902, 22.434], [2.379, 2.839, 18.196], [7.492, 5.475, 20.615], [1.131, 6.979, 12.752], [4.084, 1.507, 18.952], [9.334, 1.66, 22.428], [0.668, 1.44, 18.803], [0.534, 1.527, 16.797], [5.835, 6.902, 22.432], [7.581, 4.418, 24.193], [1.749, 3.286, 16.252], [2.832, 4.87, 15.822], [6.056, 8.168, 18.575], [4.084, 1.976, 24.246], [2.33, 4.375, 22.24], [9.297, 3.856, 20.197], [2.453, 0.261, 18.686], [5.832, 4.376, 22.238], [2.333, 1.653, 22.432], [4.082, 4.417, 24.195], [2.333, 3.124, 23.823], [7.586, 1.977, 24.249], [0.581, 0.542, 22.718], [4.054, 5.558, 20.579], [4.084, 7.227, 24.246], [5.834, 3.124, 23.821], [0.584, 4.419, 24.202], [3.252, 8.042, 13.571], [-0.459, -0.226, 16.29], [0.59, 8.209, 20.405], [7.858, 3.621, 17.112], [2.135, 7.143, 15.956], [5.691, 2.922, 15.235], [8.025, 4.984, 14.961], [9.008, 5.153, 16.615], [5.753, 5.275, 16.042], [7.421, 3.012, 20.225], [5.572, 2.873, 18.412], [2.205, 7.921, 18.506], [6.591, 9.166, 16.423], [8.768, 9.031, 15.743], [4.512, 1.6, 14.706], [2.434, 5.536, 18.651], [3.962, 6.799, 18.892], [7.576, 8.268, 20.559], [9.38, 10.058, 12.336], [9.255, 5.19, 18.688], [8.275, 2.578, 14.845], [0.158, 6.383, 16.958], [-0.526, -0.28, 18.292], [10.144, 0.798, 14.479]]}, "run_times": ["melt and quench of 2 cells with the learned potential PET-MAD, 64 runs (168 atoms): 2,310 to 6,753 s each on 4 vCPUs (AMD EPYC, Intel Xeon).", "r²SCAN relaxation, 128 runs (168 atoms): 128 to 709 s each on 16 vCPUs (AMD EPYC, Intel Xeon).", "HSE06 single point, 4 runs (168 atoms): 451 to 754 s each on 16 vCPUs (AMD EPYC)."]}